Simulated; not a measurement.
{"formula": "HgZn3Te4", "space_group": "Pmn2_1", "property": "point defect", "of": {"defect": "Hg on Zn's site", "site": ["Zn", "4b", 0.2496, 0.335, 0.4935]}, "method": {"name": "r²SCAN+rVV10 supercell at one k-point, searched from several starting structures in PBEsol, corrected for its size, and set against HSE06's band edges", "program": "VASP 6.6.1, with our DFT code for the band edges and the permittivity, and pydefect 0.10.1 for the correction", "known_error": "This sort of defect wasn't checked systematically, but donors' levels deeper than 0.1 eV were 0.4 eV from measured ones on average, and anion vacancies' 0.6 eV; formation energies were 0.5 eV off for Schottky and Frenkel pairs, nearly all in halides, and a like calculation of neutral oxygen vacancies was 0.8 eV off."}, "notes": ["Charges from +2 to −2 were calculated, in a supercell of 48 atoms whose images lie 10.4 Å apart. There, at one mean-value k-point, away from Γ, VASP relaxed 15 defect structures with PBEsol, and then, with r²SCAN+rVV10, the best at each charge that the defect held. A relaxation stops, often at its first step in the second functional, once it is predicted to gain under 4 meV more in the first or 8 meV in the second, and that gain is counted. One that runs out of steps may have up to 50 meV left. The size correction (after Kumagai and Oba) uses a static permittivity of 11.6 to 12.3 by axis. Of two sites it is on the one that is lowest at a charge of 0, by 0.04 eV in PBEsol. Its other charges were started only there, and on another site its levels may differ.", "An electron that might trap itself beside it wasn't sought. Only the nearest neighbours are listed, so longer bonds may be left out.", "The remaining notes are on the crystal's structure and ground state.", "Without spin–orbit coupling, a narrow gap in r²SCAN+rVV10 of a compound of Sb, Te, Hg or Tl can be too wide as well as too narrow.", "With spin–orbit coupling a gap in r²SCAN+rVV10 is usually too narrow, so it needn't be nearer the real one than the gap without."], "values": {"host_band_gap_eV": 1.64, "stable_charges": [0], "transition_levels": [], "formation_energy_with_fermi_level_at_valence_band_top_eV": {"0": 0.07}, "formation_energy_with_fermi_level_in_mid_gap_eV": 0.07, "growth_for_these_energies": {"favours_the_defect": "most", "chemical_potentials_from_elements_at_0_K_eV": {"Hg": 0.0, "Zn": -0.75}, "in_equilibrium_with": ["the phases into which the crystal would decompose, in its place", "solid HgTe from the Materials Project", "solid ZnTe from the Materials Project"]}}, "structure": {"cell": {"a": 8.719, "b": 7.549, "c": 7.193}, "sites": [["Hg", "2a", 0, 0.1658, 0], ["Zn", "2a", 0, 0.8273, 0.4953], ["Zn", "4b", 0.2496, 0.335, 0.4935], ["Te", "2a", 0, 0.1617, 0.3906], ["Te", "2a", 0, 0.8155, 0.8617], ["Te", "4b", 0.2388, 0.6594, 0.3604]], "relaxed_in": "r²SCAN+rVV10", "starting_structure": "a calculated one from the Alexandria database"}, "ground_state": {"method": "r²SCAN+rVV10", "program": "our DFT code", "energy_above_hull_meV_per_atom": 9, "magnetic_order": "none"}, "notes_on_the_results": {"notes": ["Aligned by the mean electrostatic potential, HSE06's valence-band top lies 0.24 eV below r²SCAN+rVV10's, and its conduction-band bottom 0.23 eV above r²SCAN+rVV10's, whose gap is 1.18 eV with the supercell's settings. These values leave out spin–orbit coupling, which narrows the ground state's gap by 0.25 eV. Unless it is said below, a deep level stays put while those edges move, so its depth changes by that edge's shift.", "The defect is neutral at every Fermi level, with no level in the gap.", "At a charge of 0, it has 4 Te at 2.79 Å, where Zn had 4 Te at 2.64 Å.", "These energies put the crystal 9 meV per atom above its competing phases of other formulas, which is within the functional's error, so it is taken as level with them, which narrows the chemical potentials' range or fixes them."]}, "run_times": {"this_property": ["Our DFT code, r²SCAN single point, 2 runs (16 atoms): 12 s (24 k-points) and 52 s (96 k-points) on 4 vCPUs.", "Our DFT code, r²SCAN single point with band energies (16 atoms, 24 k-points, bands at 54 k-points): 18 s on 16 vCPUs (AMD EPYC).", "Our DFT code, r²SCAN single point with band energies, 2 runs (16 atoms): 21 s (54 k-points, bands at 4 k-points) and 34 s (24 k-points, bands at 9 k-points) on 4 vCPUs.", "Our DFT code, HSE06 single point with band energies (16 atoms, 36 k-points, bands at 2 k-points): 2.8 min on 32 vCPUs (AMD EPYC).", "Our DFT code, r²SCAN DFPT Γ-point phonons, permittivity and Born charges with their ground state (16 atoms, 48 k-points, 180-point k-mesh for the density and further k-points of its own for the field's response): 13 min on 16 vCPUs (Intel Xeon).", "pydefect, finite-size charge corrections, 12 runs: 2 to 3 s each on 4 vCPUs (AMD EPYC), summing to 31 s.", "Its runs, timed or not, include those on the perfect crystal, and any on an element, but not those behind its hull of competing phases."]}}